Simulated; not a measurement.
{"formula": "Ca3Pd4In2", "space_group": "C2/m", "property": "plasma frequency and Fermi velocity", "method": {"name": "r²SCAN", "program": "The DFT code and BoltzTraP2 26.3.1", "known_error": "In our tests on 28 metals, its plasma frequencies missed the measured ones by 13% in the median and were mostly too high, most of all in the magnets Fe and FeSn, at 1.7 and 2.6 times the measured."}, "notes": ["BoltzTraP2 interpolated the bands from 6493 irreducible k-points. The sums over the Fermi surface are at 300 K, without spin–orbit coupling. The plasma frequency is Drude's, unscreened. All electrons are taken to have one mean free path λ, which isn't calculated. Correlations that make electrons heavier are left out."], "structure": {"cell": {"a": 10.257, "b": 4.514, "c": 8.856, "beta": 96.44}, "sites": [["Ca", "2a", 0, 0, 0], ["Ca", "4i", 0.3734, 0, 0.6113], ["Pd", "4i", 0.0847, 0, 0.6326], ["Pd", "4i", 0.2742, 0, 0.9123], ["In", "4i", 0.3201, 0, 0.2227]], "relaxed_in": "r²SCAN", "starting_structure": "a calculated one from the Alexandria database"}, "values": {"plasma_frequency_eV": 4.99, "rms_fermi_velocity_1e5_m_per_s": 6.85, "resistivity_times_mean_free_path_1e-16_ohm_m2": 14.1, "lowest_plasma_frequency_eV": 3.61, "highest_plasma_frequency_eV": 6.34, "resistivity_times_mean_free_path_along_best_axis_1e-16_ohm_m2": 9.29, "resistivity_times_mean_free_path_along_worst_axis_1e-16_ohm_m2": 25.8}, "ground_state": {"method": "r²SCAN", "program": "dft", "energy_above_hull_meV_per_atom": 38, "magnetic_order": "none"}, "notes_on_the_results": {"notes": ["The plasma frequency is 6.34 eV along b, 4.63 at 6° from [101] and 3.61 at 3° from [10−1], with a root mean square of 4.99. On their own k-mesh, these sums have 0.46 states per eV and atom at the Fermi level.", "The resistivity times λ is 9.29 × 10⁻¹⁶ Ω m² along b, 15.1 at 6° from [101] and 25.8 at 2° from [10−1], with a harmonic mean of 14.1."]}, "run_times": {"this_property": ["r²SCAN single point with band energies, 14 runs (9 atoms, 243 k-points): from 10 s (bands at 296 k-points) to 35 s (bands at 1,051 k-points) on 16 vCPUs, summing to 5.3 min.", "BoltzTraP2, band interpolation and Boltzmann transport, 4 runs (9 atoms, 6 bands): from 5 s (113 irreducible k-points) to 20 s (2,101 irreducible k-points) on 4 vCPUs (Intel Xeon), summing to 37 s.", "BoltzTraP2, band interpolation and Boltzmann transport (9 atoms, 6 bands, 6,493 irreducible k-points): 2.3 min on 32 vCPUs (AMD EPYC).", "Together these used 2.7 vCPU-hours."]}}